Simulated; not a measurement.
{"step": "SiH2Cl* → SiH2* + Cl*", "face": "Mo(111)", "about": "Part of a network of reactions for the thermal atomic layer deposition of Mo on itself. The slab was cut from the crystal at rev-vdW-DF2's lattice (a = 3.149 Å), and is 9.7 Å thick, with its lowest 50% of atoms held. In rev-vdW-DF2 its surface energy is 8% above that of the lowest face that was tried, (110). In rev-vdW-DF2's tests of this slab with Cl, CO and an adatom, a finer k-mesh than the energies' moved an energy of adsorption by up to 0.03 eV (1.5%), a wider cell (where the site was the same) by 0.010 eV (0.6%), and more held layers by 0.06 eV (3.7%), where the percentages are of those energies' mean size.", "method": "Plane-wave PAW DFT in our DFT code. rev-vdW-DF2 made the structures and vibrations, from starts that learned potentials proposed, and r²SCAN+rVV10, optB88-vdW and RPBE are single points on those structures. optB88-vdW is close kin to rev-vdW-DF2, so their agreement shows little, and RPBE has no dispersion, so it binds large fragments too weakly. A star marks what is adsorbed. Each fragment is alone in its cell on a clean face, where a film that grows is crowded and rough. Energies are electronic, with no zero-point energy unless they say so. The slab is Mo84, with its lowest 42 atoms held, in a cell of 1.20 nm² by 25 Å, with a dipole correction. Its k-mesh is 2×2 shifted for structures and 3×3 shifted for energies, which are extrapolated from a Gaussian smearing of 0.2 eV. Each energy had a search for lower electronic states. rev-vdW-DF2's also tested for a magnet, and the other methods have spin only where it found one. Wavenumbers are with the slab held still, so by the reduced mass the stretch of a bond to one of its atoms is too low, by up to about half where that atom is much the lighter. Reactants and products are each at their lowest found, and apart, from runs that aren't among those timed here. Atoms count as bonded within 1.22 times the sum of their covalent radii plus 0.1 Å, and hollows of different stacking aren't told apart.", "search": "The learned potential PET-MAD began 18 scans and 40 guesses with the bonds half made, and refined the lowest, which it also tried at 24 other places. Another learned potential climbed from 32 copies of the lowest tops. DFT tried 2 of the lowest paths, and a lower one may exist. Moves between sites and conformers are taken to be faster than the step. One calculator jumped between all these structures, which is the likely cause of any warning on its trajectory's energy.", "known_errors": ["Against 15 barriers of small molecules on Ru, Rh, Ir and NiAl, derived from measurements (three are those of functionals that match molecular beams, one of them RPBE), the mean absolute error was 0.41 eV (46% of the mean size) in rev-vdW-DF2, 0.50 (55%) in r²SCAN+rVV10, 0.35 (39%) in optB88-vdW and 0.16 (18%) in RPBE. On average rev-vdW-DF2 put the 7 from the gas 0.56 eV (77%) too low, the 5 splittings on the surface 0.29 eV (31%) too low and the 3 recombinations 0.28 eV (22%) too high. In rev-vdW-DF2, 29 differences between them of over 0.2 eV (0.87 on average) were 58% off, and 86% had the right sign. So rev-vdW-DF2 missed our pass mark (0.2 eV and 25%, with differences under 50% off and 85% right in sign). RPBE met it. Trends between faces are barely tested. No measured case had a halogen, a precursor or a large ligand, or was on Mo or a silicide.", "A random 162 steps were searched again on PET-MAD alone, about three times as hard and from another seed. In rev-vdW-DF2 its top was over 0.1 eV lower (about 14% of a typical barrier) in 24, and that much higher in 11. Only 10 of the lower ones were converged saddles that lead to the products, and those were at most 0.5 eV lower.", "As a test of the program alone, VASP made r²SCAN+rVV10 single points on the same structures for 1099 steps of smaller fragments without spin. Its barriers differed from our DFT code's by a mean 0.004 eV (0.6% of their mean size), and by at most 0.03."], "outcome": "In DFT a rough band between a minimum of the reactants and one of the products showed no saddle above both, so the top is the highest minimum on it.", "top_above_the_reactants_eV": {"rev-vdW-DF2": 0.0, "r²SCAN+rVV10": 0.01, "optB88-vdW": 0.0, "RPBE": 0.0, "range": "0.01 eV, of values near zero (0.01 eV without RPBE)"}, "reaction_energy_eV": {"rev-vdW-DF2": -0.74, "r²SCAN+rVV10": -0.85, "optB88-vdW": -0.75, "RPBE": -0.66, "range": "0.19 eV, 25% of their mean size (0.11 eV without RPBE)", "signs": "agree"}, "rates": {"about": "By transition-state theory, at kT/h over the highest in free energy of the top and the two sides, with no tunnelling, diffusion or count of equivalent paths. Where two fragments meet, a constant is per site, and is to be multiplied by both coverages. The adsorbate's atoms vibrate harmonically on a rigid slab, with imaginary modes and those under 50 cm⁻¹ raised to that, which understates the entropy of what is loosely bound.", "°C": [200, 300, 400], "forward": "In every method its free energy only falls, so it's at the theory's ceiling of kT/h, about 1e13 per s.", "backward": {"rev-vdW-DF2_zero_point_change_to_the_top_eV": 0.02, "rev-vdW-DF2_prefactor_over_the_top_at_300_°C_per_s": "1.0e+13", "log10_rate_constant_per_s": {"rev-vdW-DF2": [4.7, 6.1, 7.2], "r²SCAN+rVV10": [3.5, 5.2, 6.4], "optB88-vdW": [4.5, 6.0, 7.1], "RPBE": [5.5, 6.9, 7.8], "range": [2.0, 1.7, 1.4], "range_without_RPBE": [1.2, 0.9, 0.8]}}}, "in_rev-vdW-DF2": {"apart": {"SiH2Cl*": "Si to 7 Mo; H to 1 Mo (×2); Cl to 1 Mo", "Cl*": "Cl to 3 Mo", "SiH2*": "Si to 7 Mo; H to 1 Mo (×2)"}, "along_the_path": {"before": {"eV_against_the_top_on_the_structures_mesh": 0.0, "parting_Si1–Cl4_Å": 2.45, "bonded": "Si to 7 Mo; H to 1 Mo (×2); Cl to 1 Mo"}, "top": {"eV_against_the_top_on_the_structures_mesh": 0.0, "parting_Si1–Cl4_Å": 2.45, "bonded": "Si to 7 Mo; H to 1 Mo (×2); Cl to 1 Mo"}, "after": {"eV_against_the_top_on_the_structures_mesh": -0.83, "parting_Si1–Cl4_Å": 4.55, "bonded": "Si to 7 Mo; H to 1 Mo (×2); Cl to 2 Mo"}}, "at_the_top": {"bonds_to_the_slab_Å": {"Si1–Mo(s)": [2.45, 2.63, 2.63, 2.77, 2.95, 3.04, 3.04], "H2–Mo(s)": [1.96], "H3–Mo(s)": [1.96], "Cl4–Mo(s)": [2.47]}, "own_bonds_Å": {"Si1–H2": 1.63, "Si1–H3": 1.63, "Si1–Cl4": 2.45}, "bader_charge_e": -0.86, "bader_charges_e": {"Si1": 0.95, "H2": -0.6, "H3": -0.6, "Cl4": -0.62}, "work_function_eV": {"clean": 4.27, "with_it": 4.51}, "d_band_centre_of_the_bonded_atoms_when_clean_eV": -0.17, "largest_move_of_a_slab_atom_Å": 0.17, "wavenumbers_cm-1": "67 72 179 232 249 325 503 532 1010 1188 1428 1437", "structure_Å": "Si1 0.00 0.00 0.84; H2 -0.50 1.30 1.69; H3 1.36 -0.30 1.69; Cl4 -1.21 -1.40 2.45; Mo(s) -0.05 -0.06 -1.61; Mo(s) 0.77 -2.51 -0.70; Mo(s) 1.65 1.89 -0.71; Mo(s) -2.59 0.41 -0.70; Mo(s) -1.75 -2.02 0.12; Mo(s) 2.46 -0.54 0.08; Mo(s) -0.89 2.35 0.08"}}, "run_times": ["a search for a fragment's poses with the learned potential PET-MAD (88 atoms): 208 s on 16 vCPUs (AMD EPYC).", "a search for a step's saddles with the learned potential PET-MAD (88 atoms): 901 s on 16 vCPUs (Intel Xeon).", "rev-vdW-DF2 search for a saddle and its ends in our DFT code, with the learned potential PET-MAD choosing the steps (88 atoms): 2,028 s on 16 vCPUs (AMD EPYC).", "rev-vdW-DF2 relaxation of a slab in our DFT code (84 atoms): 71 s on 16 vCPUs (Intel Xeon).", "rev-vdW-DF2 single point on a slab in our DFT code, with a search for lower electronic states, 3 runs (84 to 88 atoms): 55 to 929 s each on 16 vCPUs (AMD EPYC, Intel Xeon).", "r²SCAN+rVV10 single point on a slab in our DFT code, with a search for lower electronic states, 2 runs (84 to 88 atoms): 183 to 226 s each on 16 vCPUs (AMD EPYC).", "optB88-vdW single point on a slab in our DFT code, with a search for lower electronic states, 2 runs (84 to 88 atoms): 81 to 268 s each on 16 vCPUs (Intel Xeon).", "RPBE single point on a slab in our DFT code, with a search for lower electronic states, 2 runs (84 to 88 atoms): 141 to 168 s each on 16 vCPUs (Intel Xeon).", "searches for saddles and their ends with a learned potential, and not DFT (88 atoms): 28 s on one shared H100.", "rev-vdW-DF2 force constants of an adsorbate by finite differences in our DFT code (88 atoms): 778 s on 16 vCPUs (Intel Xeon)."]}